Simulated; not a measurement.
{"material": "rutile TiO₂ with 2 Ga for Ti and 1 O vacancy in 12 formula units, in the lowest arrangement found, stress-free", "wanted": "its energy against competing phases", "series": ["rutile TiO₂ with 2 M for Ti and 1 O vacancy in 12 formula units, in the lowest arrangement found, stress-free: M changes", "rutile TiO₂ with n times 2 Ga for Ti and 1 O vacancy, in the lowest arrangement found, stress-free: the share changes"], "method": "Plane-wave PAW DFT in VASP 6.6.1 (a patched build, r10), at 0 K and without spin, in a neutral periodic cell, Ti₁₀Ga₂O₂₃. It has a cutoff of 600 eV, mostly the GW potentials, a correction for Pulay stress, and 8 k-points, moved a quarter of a step off Γ. The learned potential PET-MAD relaxed all 38 distinct arrangements of the added and missing atoms. It then searched for distortions from 212 shaken starts, and PBEsol relaxed its lowest 6 minima and went on from the lowest. The arrangements had two searches, of which the second and longer favoured symmetric ones, and replaced the first only if PBEsol put it 3 meV per formula unit lower. Each functional relaxed the atoms and the lattice itself, and went on downhill wherever a vibration at Γ was unstable, alone or with a strain, whose stiffness was taken from the learned potential. So only distortions with this cell's period were tried. Each other phase has its own search and relaxations, in a cell and on a k-mesh of its own. The α-PbO₂-type cell had no test of its vibrations in DFT. HSE06's energies are for the r²SCAN+rVV10 structures, as PBEsol's on a fine k-mesh plus the hybrid's change from it on a coarse one.", "definitions": "A formula unit is that of the undoped host, TiO₂, with its share of any added or missing atoms. Energies have no zero-point or thermal part, and no surfaces. A cell's framework is the bonds of the cations on Ti's sites, up to 1.3 times each one's mean length. The cell counts as its phase while it keeps most of the ideal framework's bonds, gains few others, and keeps roughly its shape, so it may be tilted, distorted, or rebuilt around a dopant. Coordinations are Hoppe's effective ones.", "known_errors": ["Against measurements, where the first method is judged by marks that were set beforehand.", "The enthalpy from undoped rutile to anatase, brookite and α-PbO₂-type TiO₂, in r²SCAN+rVV10, PBEsol, the LDA and HSE06: 3 changes are off by 169%, 287%, 240% and 305% of their mean size (mark 50%); the sign is right in 0, 0, 0 and 0 of 3 (mark 100%). That misses.", "Every method here puts undoped anatase, brookite and α-PbO₂-type TiO₂ below rutile, though all three are measured to lie above it.", "In four cases, finer k-meshes moved these energies by up to 1.5 meV per formula unit (6% of that difference), and HSE06's by up to 4 meV (1% of that one).", "A doped cell is one arrangement, and not an average over them. So the arrangement, and the cell's shape, can decide the sign of a change, and of a trend with the share.", "The learned potential slightly favours polar forms. Of the first 135 cells that were searched again from another seed, two ended lower, by 1 and 4 meV per formula unit. "], "the anatase phase's energy over the rutile one's, in meV per formula unit": {"r²SCAN+rVV10": -10.4, "PBEsol": -68.7, "LDA": -32.2, "HSE06": -103.4, "methods_agree_on_the_sign": "yes"}, "the α-PbO₂-type phase's energy over the rutile one's, in meV per formula unit": {"r²SCAN+rVV10": -2.4, "PBEsol": -0.3, "LDA": -6.3, "HSE06": 17.2, "methods_agree_on_the_sign": "no"}, "changes": {"from": "rutile TiO₂, stress-free", "the anatase phase's energy over the rutile one's, in meV per formula unit": {"r²SCAN+rVV10": -6.1, "PBEsol": -5.9, "LDA": 2.4, "HSE06": -12.1, "methods_agree_on_the_sign": "no"}, "the α-PbO₂-type phase's energy over the rutile one's, in meV per formula unit": {"r²SCAN+rVV10": 24.2, "PBEsol": 22.1, "LDA": 22.2, "HSE06": 23.4, "methods_agree_on_the_sign": "yes"}}, "each_phase_in_r²SCAN+rVV10": {"rutile": {"space_group": "Pmm2", "a_b_c_A": [4.581, 4.581, 2.96], "volume_per_formula_unit_A3": 31.04, "mean_bond_A_and_coordination": {"Ti": [1.947, 5.8], "Ga": [1.909, 5.0]}, "framework's_bonds": {"ideal": 69, "lost": 0, "new": 0}, "largest_shift_from_an_ideal_site_A": 0.39, "HSE06_gap_eV": 3.52}, "anatase": {"space_group": "C2/m", "a_b_c_A": [3.805, 3.688, 9.81], "volume_per_formula_unit_A3": 34.4, "mean_bond_A_and_coordination": {"Ti": [1.932, 5.7], "Ga": [1.903, 4.8]}, "framework's_bonds": {"ideal": 69, "lost": 1, "new": 0}, "largest_shift_from_an_ideal_site_A": 1.21, "HSE06_gap_eV": 4.22}, "α-PbO₂-type": {"space_group": "P1", "a_b_c_A": [4.524, 5.503, 4.9], "volume_per_formula_unit_A3": 30.5, "mean_bond_A_and_coordination": {"Ti": [1.936, 5.4], "Ga": [1.911, 4.9]}, "framework's_bonds": {"ideal": 69, "lost": 0, "new": 0}, "largest_shift_from_an_ideal_site_A": 0.36, "HSE06_gap_eV": 4.15}}, "run_times": ["a search with the learned potential PET-MAD, 3 runs (35 atoms): 161 to 303 s each on 16 vCPUs (AMD EPYC).", "a search with the learned potential PET-MAD, 3 runs (35 atoms): 246 to 313 s each on 32 vCPUs (AMD EPYC, Intel Xeon).", "PBEsol relaxation in VASP, 17 runs (35 atoms): 250 to 1,157 s each on 32 vCPUs (AMD EPYC, Intel Xeon).", "PBEsol forces on displaced atoms in VASP, 9 runs (35 atoms): 1,411 to 2,318 s each on 32 vCPUs (AMD EPYC, Intel Xeon).", "r²SCAN+rVV10 relaxation in VASP, 5 runs (35 atoms): 684 to 2,133 s each on 32 vCPUs (AMD EPYC, Intel Xeon).", "PBEsol permittivity and Born charges by perturbation theory in VASP, 3 runs (35 atoms): 787 to 2,844 s each on 32 vCPUs (AMD EPYC).", "r²SCAN+rVV10 forces on displaced atoms in VASP, 8 runs (35 atoms): 948 to 1,943 s each on 32 vCPUs (AMD EPYC, Intel Xeon).", "r²SCAN+rVV10 forces on a crystal that slides across the grid in VASP, 3 runs (35 atoms): 381 to 1,307 s each on 16 vCPUs (AMD EPYC, Intel Xeon).", "r²SCAN+rVV10 relaxation under constant forces in VASP, 3 runs (35 atoms): 1,205 to 1,395 s each on 32 vCPUs (AMD EPYC).", "r²SCAN+rVV10 levels on a fine mesh in VASP (35 atoms): 539 s on 32 vCPUs (Intel Xeon).", "PBEsol relaxation under constant forces in VASP (35 atoms): 909 s on 32 vCPUs (AMD EPYC).", "PBEsol levels on a fine mesh in VASP, 4 runs (35 atoms): 236 to 436 s each on 32 vCPUs (AMD EPYC, Intel Xeon).", "LDA relaxation in VASP, 3 runs (35 atoms): 219 to 633 s each on 32 vCPUs (AMD EPYC, Intel Xeon).", "LDA forces on displaced atoms in VASP, 5 runs (35 atoms): 243 to 1,097 s each on 32 vCPUs (AMD EPYC, Intel Xeon).", "LDA permittivity and Born charges by perturbation theory in VASP (35 atoms): 1,024 s on 32 vCPUs (Intel Xeon).", "LDA relaxation under constant forces in VASP (35 atoms): 511 s on 32 vCPUs (AMD EPYC).", "LDA levels on a fine mesh in VASP (35 atoms): 225 s on 32 vCPUs (Intel Xeon).", "HSE06 single point in VASP, 3 runs (35 atoms): 746 to 1,352 s each on 32 vCPUs (AMD EPYC).", "dielectric-dependent hybrid single point in VASP (35 atoms): 1,215 s on 32 vCPUs (Intel Xeon)."]}